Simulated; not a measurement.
{"formula": "Ba5Al2Ge7", "space_group": "C2/m", "property": "orbital make-up of the electronic states", "method": {"name": "r²SCAN, with Löwdin's projections of the states", "program": "our DFT code", "known_error": "In our tests on 61 crystals, our DFT code and VASP agreed within 0.05 eV on a centre and 1 point on a share nine times in ten, but another choice of orbitals often changes a share by 10 to 60% of itself, and typically moves a centre by 0.1 eV, or by 0.3 for an early metal's d and 0.7 for a metal's p."}, "notes": ["Our DFT code projects the states on free atoms' orbitals, made orthogonal by Löwdin's method, and our own script averages over energy, so counts and shares are approximate.", "A shell's centre is the mean energy of the middle 80% of its filled states, over all its element's atoms, and its marks are the means around their 10% and 90% points. Its count includes its share of the bonds, so a formally empty shell has one too.", "Energies are from the Fermi level, and states are counted down to −17 eV. A shell may have gaps between its marks, so its centre is a mean and needn't be a level. Weight in a distant band can pull a mark far out, and the centre too.", "Densities of states are of both spins, and are converged to about 5%, except beside narrow peaks and in dips. Those at the Fermi level are averaged over about 0.1 eV, so beside a steep edge they take in its tail.", "The rest of the states lies in shells that aren't named, such as most elements' outer s, or in no orbital, as between the atoms. Most metals' empty p shells aren't projected on, so their neighbours' counts and shares take in part of that weight.", "The empty d shell of Ba is projected on for the shares, and not for the counts.", "The d shell of Ba is wide enough to take in part of the neighbours' states, so its weight at the Fermi level can be too high.", "These states are calculated without spin–orbit coupling, which would split Ba 5p."], "structure": {"cell": {"a": 8.699, "b": 10.393, "c": 18.571, "beta": 103.52}, "sites": [["Ba", "4g", 0, 0.2095, 0], ["Ba", "4h", 0, 0.2513, 0.5], ["Ba", "4i", 0.2613, 0, 0.8562], ["Ba", "8j", 0.153, 0.2224, 0.2891], ["Al", "4i", 0.2755, 0, 0.5718], ["Al", "4i", 0.4228, 0, 0.2329], ["Ge", "4i", 0.0849, 0, 0.6523], ["Ge", "4i", 0.1404, 0, 0.144], ["Ge", "4i", 0.2048, 0, 0.4335], ["Ge", "4i", 0.319, 0, 0.0474], ["Ge", "4i", 0.4401, 0, 0.3676], ["Ge", "8j", 0.1482, 0.3142, 0.8578]], "relaxed_in": "r²SCAN", "starting_structure": "a calculated one from the Materials Project"}, "values": {"filled_shells": {"Ba 5p": {"electrons_per_atom": 6.0, "centre_eV": -14.01, "lower_mark_eV": -14.3, "upper_mark_eV": -13.5}, "Al 3p": {"electrons_per_atom": 2.3, "centre_eV": -3.73, "lower_mark_eV": -10.4, "upper_mark_eV": -0.9}, "Ge 4s": {"electrons_per_atom": 1.5, "centre_eV": -8.29, "lower_mark_eV": -11.2, "upper_mark_eV": -4.4}, "Ge 4p": {"electrons_per_atom": 3.3, "centre_eV": -2.57, "lower_mark_eV": -7.3, "upper_mark_eV": -0.9}}, "states_at_the_fermi_level_per_eV_per_atom": 0.32, "mean_states_per_eV_per_atom_in_ranges_from_the_fermi_level": {"−1.5 to 0 eV": 0.35, "−0.3 to 0 eV": 0.32, "0 to 0.3 eV": 0.34, "0 to 1.5 eV": 0.45}, "shares_at_the_fermi_level_percent": {"Ba 5d": 47, "Ge 4p": 34, "Al 3p": 10, "Ge 4s": 3, "the rest": 7}, "states_at_the_fermi_level_per_eV_per_atom_of_its_element": {"Ba 5d": 0.42, "Al 3p": 0.21, "Ge 4s": 0.021, "Ge 4p": 0.21}}, "ground_state": {"method": "r²SCAN", "program": "our DFT code", "energy_above_hull_meV_per_atom": 3, "magnetic_order": "none"}, "notes_on_the_results": {"notes": ["Within 1.5 eV of the Fermi level the density of states, per eV and atom and averaged over about 0.1 eV, is highest (0.64) at the lower end of that range. Within 1.5 eV of the Fermi level it is lowest (0.22) at −0.55 eV."]}, "run_times": {"this_property": ["Our DFT code, r²SCAN single point with density of states, 2 runs (28 atoms, 108 k-points, 400-point k-mesh for the density of states): 2.8 to 3.1 min each on 16 vCPUs (AMD EPYC).", "Of these, the runs added for the analysis of the shells (methods run: r²SCAN) used 45 vCPU-minutes.", "Of these, the runs added for the analysis of the Fermi level (methods run: r²SCAN) used 49 vCPU-minutes.", "A calculation may also rest on runs that weren't added for it."]}}